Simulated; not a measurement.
{"formula": "NbVSe4", "space_group": "P-6m2", "property": "plasma frequency and Fermi velocity", "method": {"name": "r²SCAN+rVV10", "program": "The DFT code and BoltzTraP2 26.3.1", "known_error": "In our tests on 28 metals, its plasma frequencies missed the measured ones by 13% in the median and were mostly too high, most of all in the magnets Fe and FeSn, at 1.7 and 2.6 times the measured."}, "notes": ["BoltzTraP2 interpolated the bands from 300 irreducible k-points. The sums over the Fermi surface are at 300 K, without spin–orbit coupling. The plasma frequency is Drude's, unscreened. All electrons are taken to have one mean free path λ, which isn't calculated. Correlations that make electrons heavier are left out.", "These are the figures of the magnetic order that is given, and can change much with that order.", "The remaining notes are on the crystal's structure and ground state.", "Without a U, r²SCAN+rVV10 can turn an insulating sulfide or selenide with moments into a metal, as r²SCAN did GaV₄S₈ in our tests, though most such metals had no gap in HSE06 either.", "r²SCAN+rVV10 can give a metal moments that are too large, or that the real one lacks, and can choose the wrong order."], "caution": "Some of these results are doubtful; see the notes after them.", "values": {"plasma_frequency_eV": 1.08, "rms_fermi_velocity_1e5_m_per_s": 2.1, "resistivity_times_mean_free_path_1e-16_ohm_m2": 99.5, "lowest_plasma_frequency_eV": 0.5, "highest_plasma_frequency_eV": 1.28, "resistivity_times_mean_free_path_along_best_axis_1e-16_ohm_m2": 72.7, "resistivity_times_mean_free_path_along_worst_axis_1e-16_ohm_m2": 378, "spin_polarisation_of_current_percent": 9}, "structure": {"cell": {"a": 3.41, "c": 12.889}, "sites": [["Nb", "1a", 0, 0, 0], ["V", "1d", "1/3", "2/3", 0.5], ["Se", "2g", 0, 0, 0.3788], ["Se", "2h", "1/3", "2/3", 0.131]], "relaxed_in": "r²SCAN+rVV10", "starting_structure": "a calculated one from the Open Quantum Materials Database"}, "ground_state": {"method": "r²SCAN+rVV10", "program": "dft", "energy_above_hull_meV_per_atom": 26, "magnetic_order": "ferromagnetic", "kind_of_order_is_decided_in_this_method": false}, "notes_on_the_results": {"notes": ["The plasma frequency is 1.28 eV in the ab plane and 0.50 along c, with a root mean square of 1.08.", "The resistivity times λ is 72.7 × 10⁻¹⁶ Ω m² in the ab plane and 378 along c, with a harmonic mean of 99.5.", "The mean plasma frequency is 0.80 eV for the majority spin and 0.73 eV for the minority spin, which add in squares. In these sums the two spins have 0.06 and 0.17 states per eV and atom, with root-mean-square velocities of 3.10 and 1.63 × 10⁵ m/s. With one relaxation time, the current's spin polarisation is 9%, in favour of the majority spin.", "In this method it has few carriers, whose number rests on a slight overlap of the bands, so these figures are only rough.", "The remaining notes are on the crystal's structure and ground state.", "The magnetic order is undecided, since the lowest states are too close to rank with confidence."]}, "run_times": {"this_property": ["r²SCAN+rVV10 single point with band energies, 5 runs (6 atoms, 900 k-points, spin-polarised): from 12 s (bands at 72 k-points) to 34 s (bands at 320 k-points) on 16 vCPUs (AMD EPYC), summing to 2.0 min.", "BoltzTraP2, band interpolation and Boltzmann transport, 3 runs (6 atoms, 6 bands): from 3 s (72 irreducible k-points) to 4 s (300 irreducible k-points) on 4 vCPUs (AMD EPYC), summing to 10 s.", "Together these used 33 vCPU-minutes."]}}